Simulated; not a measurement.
{"formula": "Na2CoFeF8", "space_group": "Cmmm", "property": "band gap", "method": {"name": "HSE06, without phonons or spin–orbit coupling", "program": "dft", "known_error": "In our tests on 44 magnetic insulators of 3d metals, HSE06 missed the measured gap, mostly an edge of absorption, by 0.7 eV on average, and was usually too wide."}, "notes": ["The least direct gap is taken within one spin.", "Excitations within a partly filled d shell can absorb light far below this gap.", "Coordinates of k are in the reciprocal axes of the conventional cell.", "The remaining notes are on the crystal's structure and ground state.", "r²SCAN+U can choose the wrong magnetic order, or give one to a crystal that really has none."], "caution": "The crystal's structure or ground state is in some doubt; see the notes after the results.", "structure": {"cell": {"a": 6.854, "b": 7.104, "c": 6.257}, "sites": [["Na", "4k", 0, 0, 0.2504], ["Co", "2b", 0.5, 0, 0], ["Fe", "2c", 0.5, 0, 0.5], ["F", "4g", 0.2354, 0, 0], ["F", "4h", 0.227, 0, 0.5], ["F", "8n", 0, 0.3234, 0.25]], "relaxed_in": "r²SCAN+U (U = 2.3 eV on Co and 2.5 eV on Fe)", "starting_structure": "a calculated one from the Alexandria database"}, "values": {"band_gap_eV": 3.62, "gap_type": "indirect, but nearly direct", "valence_top_at": "zone-boundary point k = (0.5, 0.5, 0)", "conduction_bottom_at": "zone-boundary point k = (0, 1, 0.5)", "least_direct_gap_eV": 3.65, "least_direct_gap_at": "zone-boundary point k = (0.5, 0.5, 0)", "sizes_of_the_largest_moments_within_atomic_spheres_μB": {"Fe": 4.07, "Co": 3.14, "F": 0.16}}, "ground_state": {"method": "r²SCAN+U", "program": "dft", "energy_above_hull_meV_per_atom": 24, "band_gap_eV": 2.05, "magnetic_order": "ferrimagnetic", "kind_of_order_is_decided_in_this_method": false}, "notes_on_the_results": {"notes": ["Both edges belong to the majority spin.", "The remaining notes are on the crystal's structure and ground state.", "The magnetic order is undecided, since the lowest states are too close to rank with confidence.", "The gap depends on the order: in r²SCAN+U and on the same k-points, another state, with opposed spins and no net moment, has a gap that is 0.09 eV wider."]}, "run_times": {"this_property": ["HSE06 single point with band energies (12 atoms, 54 k-points, bands at 4 k-points, spin-polarised): 60 s on 16 vCPUs (Intel Xeon)."]}}